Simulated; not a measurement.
{"formula": "InBF4", "space_group": "Pnma", "property": "band gap under pressure", "method": {"name": "r²SCAN, from cells of slightly less and more volume with the shape and atoms relaxed, at 0 K", "program": "dft", "known_error": "In our tests of r²SCAN on nine mostly stiff crystals without moments, the gap's dE/d ln V was on average 1.0 eV from the measured one and its dE/dP 7 meV per GPa, though a soft crystal's error per GPa can be many times that."}, "notes": ["The remaining notes are on the crystal's structure and ground state.", "The gap of a halide in r²SCAN is typically 25 to 35% too narrow, by our tests."], "values": {"gap_slope_with_pressure_meV_per_GPa": -106, "gap_slope_with_log_volume_eV": 1.93, "least_direct_gap_slope_with_log_volume_eV": 1.7, "hydrostatic_bulk_modulus_GPa": 18.2}, "structure": {"cell": {"a": 9.054, "b": 5.606, "c": 7.282}, "sites": [["In", "4c", 0.184, 0.25, 0.1697], ["B", "4c", 0.0694, 0.25, 0.6844], ["F", "4c", 0.1858, 0.25, 0.557], ["F", "4c", 0.4333, 0.25, 0.9038], ["F", "8d", 0.0821, 0.0458, 0.7967]], "relaxed_in": "r²SCAN", "starting_structure": "a measured one from the Crystallography Open Database"}, "ground_state": {"method": "r²SCAN", "program": "dft", "energy_above_hull_meV_per_atom": 0, "band_gap_eV": 4.66, "magnetic_order": "none"}, "notes_on_the_results": {"notes": ["With 2% less and more volume (steps of 0.02 in ln V), and the shape and atoms relaxed, the pressure changes by +0.40 and −0.33 GPa, which is a bulk modulus of 18.2 GPa. Each 1% of volume changes a by 0.17%, b by 0.34% and c by 0.49%.", "The r²SCAN gap changes by −41 meV when squeezed and by +37 meV when stretched, so dE/d ln V is 1.93 eV and dE/dP is −106.1 meV per GPa.", "The least direct gap changes by −37 meV when squeezed and by +31 meV when stretched, so its dE/d ln V is 1.70 eV and its dE/dP is −93.4 meV per GPa."]}, "run_times": {"this_property": ["r²SCAN relaxation in a fixed cell, 8 runs (24 atoms, 96 k-points): from 12 s (1 step) to 26 s (6 steps) on 16 vCPUs (AMD EPYC), summing to 2.8 min.", "r²SCAN single point with band energies, 3 runs (24 atoms, 24 k-points): from 8 s (bands at 30 k-points) to 8 s (bands at 31 k-points) on 16 vCPUs (AMD EPYC), summing to 24 s.", "Together these used 51 vCPU-minutes."]}}